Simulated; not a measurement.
{"formula": "Sc2WO6", "space_group": "P4_2/mnm", "property": "point defect", "of": {"defect": "N on O's site", "site": ["O", "8j", 0.3102, 0.3102, 0.347]}, "method": {"name": "r²SCAN supercell at one k-point, searched from several starting structures in PBEsol, corrected for its size, and set against HSE06's band edges", "program": "VASP 6.6.1, with our DFT code for the band edges and the permittivity, our DFT code for the search for higher spins, and pydefect 0.10.1 for the correction", "known_error": "Twenty-four acceptors' levels were 0.26 eV from measured ones on average, and mostly too deep; formation energies were 0.5 eV off for Schottky and Frenkel pairs, nearly all in halides, and a like calculation of neutral oxygen vacancies was 0.8 eV off."}, "notes": ["N₂ and O₂ are taken as no richer than at 1000 K and 1 bar, and all else is at 0 K.", "The remaining notes are on the crystal's structure and ground state.", "The gap in r²SCAN is typically 20 to 30% too narrow, by our tests.", "With spin–orbit coupling a gap in r²SCAN is usually too narrow, so it needn't be nearer the real one than the gap without."], "structure": {"cell": {"a": 4.755, "c": 9.333}, "sites": [["Sc", "4e", 0, 0, 0.3336], ["W", "2a", 0, 0, 0], ["O", "4f", 0.2875, 0.2875, 0], ["O", "8j", 0.3102, 0.3102, 0.347]], "relaxed_in": "r²SCAN", "starting_structure": "a calculated one from the Alexandria database"}, "values": {"host_band_gap_eV": 3.93, "stable_charges": null, "transition_levels": [{"charges": "+1/0", "above_valence_band_eV": null, "below_conduction_band_eV": null}, {"charges": "0/-1", "above_valence_band_eV": null, "below_conduction_band_eV": null}], "formation_energy_with_fermi_level_at_valence_band_top_eV": {"+1": null, "0": 3.18, "-1": 4.4}, "formation_energy_with_fermi_level_in_mid_gap_eV": 2.43, "growth_for_these_energies": {"favours_the_defect": "most", "chemical_potentials_from_elements_at_0_K_eV": {"N": -1.03, "O": -2.9}, "in_equilibrium_with": ["N₂ gas at 1000 K and 1 bar", "solid Sc₆WO₁₂ from Alexandria", "solid W₁₇O₄₇ from the Materials Project"]}, "unpaired_electrons": {"+1": null, "0": 1, "-1": 0}, "capture_of_a_carrier": {"charge_before": 0, "captures": "electron", "zero_phonon_line_eV": 2.72, "relaxation_energy_eV": null, "mean_phonon_energy_meV": null, "huang_rhys_factor": null, "classical_barrier_to_nonradiative_capture_eV": null, "emission_peak_if_radiative_eV": null, "emission_width_at_300_K_eV": null}}, "ground_state": {"method": "r²SCAN", "program": "our DFT code", "energy_above_hull_meV_per_atom": 9, "magnetic_order": "none"}, "notes_on_the_results": {"notes": ["Charges from +1 to −1 were calculated, in a supercell of 72 atoms whose images lie 9.5 Å apart. There, at one mean-value k-point, away from Γ, VASP relaxed nine defect structures with PBEsol, and then, with r²SCAN, the best at each charge that the defect held. A relaxation stops, often at its first step in the second functional, once it is predicted to gain under 4 meV more in the first or 8 meV in the second, and that gain is counted. One that runs out of steps may have up to 50 meV left. The size correction (after Kumagai and Oba) uses a static permittivity of 34. Of two sites it is on the one that is lowest at a charge of −1, by 0.09 eV in PBEsol. Its other charges were started only there, and on another site its levels may differ.", "Aligned by the mean electrostatic potential, HSE06's valence-band top lies 0.66 eV below r²SCAN's, and its conduction-band bottom 0.45 eV above r²SCAN's, whose gap is 2.81 eV with the supercell's settings. These values leave out spin–orbit coupling, which narrows the ground state's gap by 0.10 eV. Unless it is said below, a deep level stays put while those edges move, so its depth changes by that edge's shift.", "At a charge of −1, it has 1 W at 1.79 Å and 2 Sc at 2.12 to 2.15 Å, where O had 1 W at 1.92 Å and 2 Sc at 2.10 Å. At a charge of 0, with one unpaired electron and 59% of the atoms' spin on one N, it has 1 W at 1.92 Å and 2 Sc at 2.16 to 2.23 Å, where O had 1 W at 1.92 Å and 2 Sc at 2.10 Å. At a charge of +1, with two unpaired electrons and 66% of the atoms' spin on one N, it has 1 W at 2.08 Å and 2 Sc at 2.18 to 2.40 Å, where O had 1 W at 1.92 Å and 2 Sc at 2.10 Å.", "Where a closed shell's last filled and first empty orbitals lay close in energy and were at least partly localised, our DFT code relaxed it in r²SCAN both without spin and as a triplet. For the charge of +1, where they lay 0.27 eV apart, the triplet was then relaxed in VASP too, and there it lies 0.62 eV lower than the closed shell, and so takes its place. No state with opposed spins and no net moment was sought.", "At a charge of 0 the defect can capture an electron from the conduction-band bottom, which frees 2.72 eV. The energy that the atoms then give to phonons is too sensitive to the small forces that were left on the initial structure, so it isn't given, and nor is what follows from it. Any error in HSE06's gap passes into these energies. The electron is taken from its band's edge, though by this method it first traps itself in this crystal, by 0.53 eV, which would lower the zero-phonon line by as much.", "Each charge's spin was chosen at a k-point that splits degenerate levels, and in PBEsol unless another came close there or a triplet was run as above, so a higher one may be the true one. Only the nearest neighbours are listed, so longer bonds may be left out. In such a compound of W, HSE06's gap may be too wide as well as too narrow, and the levels' depths err with it. The edges' error also passes into the formation energies of charged states, and of those with a shallow or localised carrier.", "With two or more holes, this defect may have a lower structure than the search found, since the atoms around it can then bond or move in more ways than were tried. So the values that this is likeliest to change aren't given, and the others are for the structures that were found.", "The remaining notes are on the crystal's structure and ground state.", "The crystal lies 9 meV per atom above another structure of this formula, one built by analogy with a form of Sc₂TeO₆, in space group P321."]}, "run_times": {"this_property": ["Our DFT code, r²SCAN single point (18 atoms, 75 k-points): 6 s on 4 vCPUs (AMD EPYC).", "Our DFT code, HSE06 single point with band energies (18 atoms, 75 k-points, bands at 3 k-points): 92 s on 16 vCPUs (AMD EPYC).", "Our DFT code, r²SCAN single point with band energies (18 atoms, 108 k-points, bands at 4 k-points): 9 s on 4 vCPUs (AMD EPYC).", "Our DFT code, r²SCAN DFPT Γ-point phonons, permittivity and Born charges with their ground state (18 atoms, 64 k-points, further k-points of its own for the field's response): 36 s on 16 vCPUs (AMD EPYC).", "pydefect, finite-size charge corrections, 20 runs: 2 to 4 s each on 4 vCPUs (AMD EPYC), summing to 60 s.", "Our DFT code, r²SCAN relaxation of a supercell's atoms, to compare its spins, 2 runs (72 atoms, 1 k-point): 2.3 min (4 steps) and 8.3 min (spin-polarised, 7 steps) on 4 vCPUs (Intel Xeon).", "Its runs, timed or not, include those on the perfect crystal, and any on an element, but not those behind its hull of competing phases."]}}